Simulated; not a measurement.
{"series": "Exchange of hydroxide, oxide or water for C₂H₈O₇P₂, to give M(V) with 1 × 1-hydroxyethane-1,1-diphosphonate, at a net charge of 0", "what_changes": "the element M", "about": "These values are gathered from the members' own records, and the series may have further members that aren't given here. A pair of members is compared in the methods that have both. The methods disagree on it if two put it in opposite orders, each by more than any stated margin, and it's otherwise too close to tell if one is within that margin. Signs are counted likewise. A percentage is null where the mean size is within the margin. Agreement between methods doesn't show that they're right.", "quantities": [{"quantity": "log₁₀ K of exchange, with 12 outer waters", "methods_and_checks": ["Single points in def2-TZVPD and SMD water, with any CCSD(T) in a local approximation (DLPNO) and near its basis limit, on B3LYP-D4's structures and vibrations of the lowest forms that a learned potential proposed, at 25 °C. Any CCSD(T) has ωB97M-V's outer waters. All methods share their arrangements, which scatter by about 6 kJ/mol a solute, so small differences between members may be chance. We found too few measured constants of this sort to check it. As a rough guide, this is the check of our binding constants. Against 553 binding constants that were measured, or follow from measured constants, ωB97M-V's values with 12 outer waters were 2.5 powers of ten off on average (50% of their mean size), with a mean error of +1.8."], "members": [{"member": "Nb", "note": "[NbO(OH)₃(H₂O)₂] + C₂H₈O₇P₂ ⇌ [NbO(C₂H₆O₇P₂)(OH)(H₂O)₂] + 2 H₂O. Its record lists a doubt.", "ωB97M-V": 9.8, "PBE0-D3(BJ)": 10.6, "r²SCAN-D4": 7.9}, {"member": "Mo", "note": "[MoO(OH)₃(H₂O)] + C₂H₈O₇P₂ ⇌ [MoO(C₂H₆O₇P₂)(OH)(H₂O)₂] + H₂O.", "ωB97M-V": 7.4, "PBE0-D3(BJ)": 6.5, "r²SCAN-D4": 5.3}, {"member": "Ta", "note": "[TaO(OH)₃(H₂O)₂] + C₂H₈O₇P₂ ⇌ [Ta(C₂H₆O₇P₂)(OH)₃(H₂O)] + 2 H₂O.", "ωB97M-V": 11.5, "PBE0-D3(BJ)": 10.7, "r²SCAN-D4": 9.7}], "agreement": {"margin": 0.5, "all methods": {"on_each_member's_sign": {"agree": 3, "disagree": 0}, "on_each_pair's_order": {"agree": 2, "disagree": 0, "too_close_to_tell": 1}}, "PBE0-D3(BJ) against ωB97M-V": {"on_each_member's_sign": {"agree": 3, "disagree": 0}, "on_each_pair's_order": {"agree": 2, "disagree": 0, "too_close_to_tell": 1}, "mean_difference": -0.3, "mean_absolute_difference_as_percent_of_the_mean_size": 8.7, "mean_absolute_difference_in_changes_between_members_as_percent_of_their_mean_size": 41.5}, "r²SCAN-D4 against ωB97M-V": {"on_each_member's_sign": {"agree": 3, "disagree": 0}, "on_each_pair's_order": {"agree": 3, "disagree": 0}, "mean_difference": -1.93, "mean_absolute_difference_as_percent_of_the_mean_size": 20.2, "mean_absolute_difference_in_changes_between_members_as_percent_of_their_mean_size": 7.3}}}, {"quantity": "log₁₀ K of exchange, with no outer waters", "methods_and_checks": ["Single points in def2-TZVPD and SMD water, with any CCSD(T) in a local approximation (DLPNO) and near its basis limit, on B3LYP-D4's structures and vibrations of the lowest forms that a learned potential proposed, at 25 °C. Each species' form was chosen by ωB97M-V, allowing for outer waters, and so needn't be its lowest without them, or in another method. We found too few measured constants of this sort to check it. As a rough guide, this is the check of our binding constants. Against 553 binding constants that were measured, or follow from measured constants, ωB97M-V's values with no outer waters were 9.3 powers of ten off on average (185% of their mean size), with a mean error of +9.3."], "members": [{"member": "Nb", "note": "[NbO(OH)₃(H₂O)₂] + C₂H₈O₇P₂ ⇌ [NbO(C₂H₆O₇P₂)(OH)(H₂O)₂] + 2 H₂O. Its record lists a doubt.", "ωB97M-V": 13.8, "PBE0-D3(BJ)": 13.8, "r²SCAN-D4": 12.4, "LC-ωPBE-D3(BJ)": 15.6}, {"member": "Mo", "note": "[MoO(OH)₃(H₂O)] + C₂H₈O₇P₂ ⇌ [MoO(C₂H₆O₇P₂)(OH)(H₂O)₂] + H₂O.", "ωB97M-V": 9.6, "PBE0-D3(BJ)": 8.5, "r²SCAN-D4": 8.7, "LC-ωPBE-D3(BJ)": 10.2}, {"member": "Ta", "note": "[TaO(OH)₃(H₂O)₂] + C₂H₈O₇P₂ ⇌ [Ta(C₂H₆O₇P₂)(OH)₃(H₂O)] + 2 H₂O.", "ωB97M-V": 17.5, "PBE0-D3(BJ)": 17.3, "r²SCAN-D4": 16.3, "LC-ωPBE-D3(BJ)": 19.6}], "agreement": {"margin": 0.5, "all methods": {"on_each_member's_sign": {"agree": 3, "disagree": 0}, "on_each_pair's_order": {"agree": 3, "disagree": 0}}, "PBE0-D3(BJ) against ωB97M-V": {"on_each_member's_sign": {"agree": 3, "disagree": 0}, "on_each_pair's_order": {"agree": 3, "disagree": 0}, "mean_difference": -0.433, "mean_absolute_difference_as_percent_of_the_mean_size": 3.2, "mean_absolute_difference_in_changes_between_members_as_percent_of_their_mean_size": 13.9}, "r²SCAN-D4 against ωB97M-V": {"on_each_member's_sign": {"agree": 3, "disagree": 0}, "on_each_pair's_order": {"agree": 3, "disagree": 0}, "mean_difference": -1.17, "mean_absolute_difference_as_percent_of_the_mean_size": 8.6, "mean_absolute_difference_in_changes_between_members_as_percent_of_their_mean_size": 6.3}, "LC-ωPBE-D3(BJ) against ωB97M-V": {"on_each_member's_sign": {"agree": 3, "disagree": 0}, "on_each_pair's_order": {"agree": 3, "disagree": 0}, "mean_difference": 1.5, "mean_absolute_difference_as_percent_of_the_mean_size": 11.0, "mean_absolute_difference_in_changes_between_members_as_percent_of_their_mean_size": 19.0}}}, {"quantity": "the product's shortest bond from the centre to that ligand, in Å", "methods_and_checks": ["B3LYP-D4 in C-PCM water, with no outer waters. Each species' form was chosen by ωB97M-V, allowing for outer waters, and so needn't be its lowest without them, or in another method."], "members": [{"member": "Nb", "note": "In [NbO(C₂H₆O₇P₂)(OH)(H₂O)₂].", "B3LYP-D4": 2.001}, {"member": "Mo", "note": "In [MoO(C₂H₆O₇P₂)(OH)(H₂O)₂].", "B3LYP-D4": 1.993}, {"member": "Ta", "note": "In [Ta(C₂H₆O₇P₂)(OH)₃(H₂O)].", "B3LYP-D4": 2.051}]}]}